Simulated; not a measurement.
{"step": "CH2* → CH* + H*", "face": "W(110)", "about": "Part of a network of reactions for the thermal atomic layer deposition of W on itself. The slab was cut from the crystal at rev-vdW-DF2's lattice (a = 3.172 Å), and is 6.7 Å thick, with its lowest 50% of atoms held. In rev-vdW-DF2's tests of this slab with Cl, CO and an adatom, a finer k-mesh than the energies' moved an energy of adsorption by up to 0.04 eV (2.1%), a wider cell (where the site was the same) by 0.010 eV (0.5%), and more held layers by 0.02 eV (0.8%), where the percentages are of those energies' mean size.", "method": "Plane-wave PAW DFT in our DFT code. rev-vdW-DF2 made the structures and vibrations, from starts that learned potentials proposed, and r²SCAN+rVV10, optB88-vdW and RPBE are single points on those structures. optB88-vdW is close kin to rev-vdW-DF2, so their agreement shows little, and RPBE has no dispersion, so it binds large fragments too weakly. A star marks what is adsorbed. Each fragment is alone in its cell on a clean face, where a film that grows is crowded and rough. Energies are electronic, with no zero-point energy unless they say so. The slab is W64, with its lowest 32 atoms held, in a cell of 1.14 nm² by 22.5 Å, with a dipole correction. Its k-mesh is 3×3 for structures and 3×3 for energies, which are extrapolated from a Gaussian smearing of 0.2 eV. Each energy had a search for lower electronic states. rev-vdW-DF2's also tested for a magnet, and the other methods have spin only where it found one. Wavenumbers are with the slab held still, so by the reduced mass the stretch of a bond to one of its atoms is too low, by up to about half where that atom is much the lighter. Reactants and products are each at their lowest found, and apart, from runs that aren't among those timed here. Atoms count as bonded within 1.22 times the sum of their covalent radii plus 0.1 Å, and hollows of different stacking aren't told apart.", "search": "The learned potential PET-MAD began 18 scans and 40 guesses with the bonds half made, and refined the lowest, which it also tried at 24 other places. Another learned potential climbed from 32 copies of the lowest tops. DFT tried 2 of the lowest paths, and a lower one may exist. Moves between sites and conformers are taken to be faster than the step. One calculator jumped between all these structures, which is the likely cause of any warning on its trajectory's energy.", "known_errors": ["Against 15 barriers of small molecules on Ru, Rh, Ir and NiAl, derived from measurements (three are those of functionals that match molecular beams, one of them RPBE), the mean absolute error was 0.41 eV (46% of the mean size) in rev-vdW-DF2, 0.50 (55%) in r²SCAN+rVV10, 0.35 (39%) in optB88-vdW and 0.16 (18%) in RPBE. On average rev-vdW-DF2 put the 7 from the gas 0.56 eV (77%) too low, the 5 splittings on the surface 0.29 eV (31%) too low and the 3 recombinations 0.28 eV (22%) too high. In rev-vdW-DF2, 29 differences between them of over 0.2 eV (0.87 on average) were 58% off, and 86% had the right sign. So rev-vdW-DF2 missed our pass mark (0.2 eV and 25%, with differences under 50% off and 85% right in sign). RPBE met it. Trends between faces are barely tested. No measured case had a halogen, a precursor or a large ligand, or was on Mo or a silicide.", "A random 162 steps were searched again on PET-MAD alone, about three times as hard and from another seed. In rev-vdW-DF2 its top was over 0.1 eV lower (about 14% of a typical barrier) in 24, and that much higher in 11. Only 10 of the lower ones were converged saddles that lead to the products, and those were at most 0.5 eV lower.", "As a test of the program alone, VASP made r²SCAN+rVV10 single points on the same structures for 1099 steps of smaller fragments without spin. Its barriers differed from our DFT code's by a mean 0.004 eV (0.6% of their mean size), and by at most 0.03."], "outcome": "The top is a saddle that was converged on DFT's forces, with a negative curvature along its mode. DFT relaxations from its two sides gave the structures before and after it. Those could stop at 0.05 eV/Å, so either may be a shelf and no true minimum.", "top_above_the_reactants_eV": {"rev-vdW-DF2": 0.18, "r²SCAN+rVV10": 0.09, "optB88-vdW": 0.22, "RPBE": 0.15, "range": "0.13 eV, 81% of their mean size (0.13 eV without RPBE)"}, "reaction_energy_eV": {"rev-vdW-DF2": -0.88, "r²SCAN+rVV10": -1.08, "optB88-vdW": -0.86, "RPBE": -0.92, "range": "0.22 eV, 24% of their mean size (0.22 eV without RPBE)", "signs": "agree"}, "rates": {"about": "By transition-state theory, at kT/h over the highest in free energy of the top and the two sides, with no tunnelling, diffusion or count of equivalent paths. Where two fragments meet, a constant is per site, and is to be multiplied by both coverages. The adsorbate's atoms vibrate harmonically on a rigid slab, with imaginary modes and those under 50 cm⁻¹ raised to that, which understates the entropy of what is loosely bound.", "°C": [200, 300, 400], "forward": {"rev-vdW-DF2_zero_point_change_to_the_top_eV": -0.09, "rev-vdW-DF2_prefactor_over_the_top_at_300_°C_per_s": "8.6e+12", "log10_rate_constant_per_s": {"rev-vdW-DF2": [11.9, 12.1, 12.2], "r²SCAN+rVV10": [12.8, 12.9, 12.9], "optB88-vdW": [11.4, 11.7, 11.9], "RPBE": [12.2, 12.3, 12.5], "range": [1.4, 1.2, 1.0], "range_without_RPBE": [1.4, 1.2, 1.0]}}, "backward": {"rev-vdW-DF2_zero_point_change_to_the_top_eV": -0.02, "rev-vdW-DF2_prefactor_over_the_top_at_300_°C_per_s": "1.1e+13", "log10_rate_constant_per_s": {"rev-vdW-DF2": [1.9, 3.9, 5.3], "r²SCAN+rVV10": [0.8, 3.0, 4.5], "optB88-vdW": [1.7, 3.7, 5.1], "RPBE": [1.8, 3.8, 5.2], "range": [1.1, 0.9, 0.8], "range_without_RPBE": [1.1, 0.9, 0.8]}}}, "in_rev-vdW-DF2": {"apart": {"CH2*": "C to 3 W; H to 1 W", "CH*": "C to 4 W", "H*": "H to 3 W"}, "along_the_path": {"before": {"eV_against_the_top_on_the_structures_mesh": -0.14, "parting_C1–H3_Å": 1.17, "bonded": "C to 3 W; H to 1 W"}, "top": {"eV_against_the_top_on_the_structures_mesh": 0.0, "parting_C1–H3_Å": 1.46, "bonded": "C to 4 W; H to 2 W"}, "after": {"eV_against_the_top_on_the_structures_mesh": -1.0, "parting_C1–H3_Å": 3.33, "bonded": "C to 4 W; H to 3 W"}}, "at_the_top": {"bonds_to_the_slab_Å": {"C1–W(s)": [2.1, 2.16, 2.49, 2.65], "H3–W(s)": [1.91, 2.08]}, "own_bonds_Å": {"C1–H2": 1.1}, "bader_charge_e": -1.01, "bader_charges_e": {"C1": -0.93, "H2": 0.08, "H3": -0.17}, "work_function_eV": {"clean": 5.02, "with_it": 4.84}, "d_band_centre_of_the_bonded_atoms_when_clean_eV": 0.0, "largest_move_of_a_slab_atom_Å": 0.07, "wavenumbers_cm-1": "834i 168 438 552 665 813 966 1412 3000", "structure_Å": "C1 0.00 0.00 1.36; H2 -0.01 0.14 2.45; H3 0.33 -1.42 1.45; W(s) -1.76 1.20 0.06; W(s) -0.93 -1.41 0.02; W(s) 1.00 1.27 0.02; W(s) 1.88 -1.35 0.06"}}, "run_times": ["a search for a fragment's poses with the learned potential PET-MAD (67 atoms): 98 s on 16 vCPUs (AMD EPYC).", "a search for a step's saddles with the learned potential PET-MAD (67 atoms): 273 s on 16 vCPUs (AMD EPYC).", "rev-vdW-DF2 search for a saddle and its ends in our DFT code, with the learned potential PET-MAD choosing the steps (67 atoms): 1,243 s on 16 vCPUs (AMD EPYC).", "rev-vdW-DF2 relaxation of a slab in our DFT code (64 atoms): 78 s on 16 vCPUs (Intel Xeon).", "rev-vdW-DF2 single point on a slab in our DFT code, with a search for lower electronic states, 3 runs (64 to 67 atoms): 35 to 337 s each on 16 vCPUs (AMD EPYC).", "r²SCAN+rVV10 single point on a slab in our DFT code, with a search for lower electronic states, 2 runs (64 to 67 atoms): 132 to 196 s each on 16 vCPUs (AMD EPYC, Intel Xeon).", "optB88-vdW single point on a slab in our DFT code, with a search for lower electronic states, 2 runs (64 to 67 atoms): 73 to 75 s each on 16 vCPUs (AMD EPYC, Intel Xeon).", "RPBE single point on a slab in our DFT code, with a search for lower electronic states, 2 runs (64 to 67 atoms): 36 to 57 s each on 16 vCPUs (AMD EPYC, Intel Xeon).", "searches for saddles and their ends with a learned potential, and not DFT (67 atoms): 12 s on one shared H100.", "rev-vdW-DF2 force constants of an adsorbate by finite differences in our DFT code (67 atoms): 1,259 s on 16 vCPUs (Intel Xeon)."]}